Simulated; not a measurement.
{"kind": "a ferroelectric domain wall in a random alloy", "material": "PbTi₀.₈₃₃Zr₀.₁₆₇O₃", "phase": "the tetragonal perovskite (P4mm), whose non-polar parent is cubic", "condition": "on its own relaxed lattice", "wall": "180° wall on (100)", "method": "Plane-wave PAW DFT at 0 K, with no applied field and no zero-point energy, in the DFT code, whose builds are named with the runs below. The main method is r²SCAN+rVV10, on whose forces the structures were relaxed. The periodic cell has 180 sites and two walls, and is 35 Å long. It holds one random arrangement (number 3), with the guests spread evenly over the planes, and its lattice is the single domain's, relaxed in the host's shape. The wall's energy is the mean of four walls, from two cells in which the domains have changed places, so that the alloy's local preference for either domain cancels. One wall was then put at four places, 3.9 Å apart, which climbing elastic bands join, with the wall held flat, so that all the rows of atoms in one plane reverse together. A wall that moves row by row meets lower barriers. The learned potential PET-MAD proposed starts and steps. It relaxed 6 shaken copies of each single domain, 11 of each place of the wall and several starting paths for each band, and DFT tried the lowest. A copy of a single domain in which a row had reversed wasn't counted, though in a rich alloy one can be lower. The values in r²SCAN, PBEsol, LDA and HSE06 are single points on the main method's structures, which tend to agree better than separate relaxations would. In one test such points' barriers in the LDA and HSE06 changed by 15 mJ/m² with the cell's length, or about a fifth of a typical 180° wall's. The DFT code's energies are on a shifted 3×3×1 k-mesh, where the relaxations and the images of the bands had 2×2×1, at a cutoff of 540 eV (510 in HSE06). Its search for lower electronic states was on for each of those points, which were closed shells, without spin.", "numerical_checks": "One arrangement in a small cell is only a sample. Along one series of AlScN the wall's energy strayed from a smooth trend by up to about 20%. Barriers hold only for the cell that is named, since in AlN eight lone defects' effects on one changed by 100% of their mean size, on average, in a cell of twice the area.", "series": ["The 180° wall on (100), in PbTiO₃ alloyed with Zr, in arrangement 3, changing the share of its Ti that is replaced", "The 180° wall on (100), in PbTiO₃ with about 17% of its Ti replaced, in arrangement 3, changing the guests"], "lab_check": "No measured barrier or binding energy was found, nor any directly measured wall energy, so those are unchecked. The check on walls' widths was missed. In the main method PbTiO₃'s 90° wall has a width 2ξ of 3.5 Å, against 10 to 15 Å imaged at room temperature (65 to 77% less), and its energy of 70 mJ/m² is 40% above an estimate from those images (both as quoted in arXiv:cond-mat/0109257). Its 180° wall on SrTiO₃'s lattice goes from −90% to +90% in 1.4 cells, against 2 to 3 (arXiv:2209.01912). BaTiO₃'s 90° wall couldn't be compared, since its unstrained tetragonal phase is unstable at 0 K. PbTiO₃'s c/a is 1.086 in the main method and 1.167 in plain r²SCAN, against 1.064 at room temperature (2 and 10% more; doi:10.1107/S2052520616005114). Fe paired with an oxygen vacancy pins walls more than Nb does, as the hardening of PZT suggests (PMC5458888).", "wall_energy_mJ_per_m2": {"r²SCAN+rVV10": 175, "r²SCAN": 177, "PBEsol": 162, "LDA": 177, "HSE06": 191}, "mean_barrier_of_the_three_steps_in_both_directions_mJ_per_m2": {"r²SCAN+rVV10": 70, "r²SCAN": 73, "PBEsol": 70, "LDA": 77, "HSE06": 83}, "agreement": "The methods agree on the sign of the wall's energy, and span 15% of the largest value. The methods agree on the sign of the mean barrier to one step of the wall, and span 16% of the largest value.", "frame": "The wall lies in the xy plane, with the domain A above it and B below, and a step moves it upwards, so that B grows. From the non-polar parent, A's cations are shifted against its anions towards +x, and B's towards −x, and at a 90° wall both towards +z as well. A row is a line of atoms along x.", "steps": [{"band": 1, "cations_in_the_rows_that_reverse": {"Pb": 6, "Ti": 3, "Zr": 1}, "barrier_upwards_and_downwards_eV": {"r²SCAN+rVV10": [0.275, 0.339], "r²SCAN": [0.285, 0.35], "PBEsol": [0.281, 0.334], "LDA": [0.305, 0.371], "HSE06": [0.327, 0.399]}}, {"band": 2, "cations_in_the_rows_that_reverse": {"Pb": 8, "Ti": 3, "Zr": 1}, "barrier_upwards_and_downwards_eV": {"r²SCAN+rVV10": [0.297, 0.274], "r²SCAN": [0.308, 0.284], "PBEsol": [0.292, 0.273], "LDA": [0.326, 0.299], "HSE06": [0.351, 0.324]}}, {"band": 3, "cations_in_the_rows_that_reverse": {"Pb": 8, "Zr": 1, "Ti": 3}, "barrier_upwards_and_downwards_eV": {"r²SCAN+rVV10": [0.285, 0.26], "r²SCAN": [0.295, 0.27], "PBEsol": [0.28, 0.258], "LDA": [0.305, 0.278], "HSE06": [0.334, 0.303]}}], "in_r²SCAN+rVV10": {"lattice_Å": {"a": 3.924, "c": 4.185}, "shift_between_the_domains_as_a_share_of_the_pure_host's": 0.951, "wall's_area_in_the_cell_Å2": 65.7, "pure_host's_wall_energy_mJ_per_m2": 222, "bonds_and_charges": {"about": "An ion's neighbours are the counter-ions within 1.27 times the mean of its three shortest bonds.", "in_a_single_domain": {"Pb": {"ions_by_number_of_neighbours": {"8": 32, "9": 4}, "shortest_mean_longest_bond_Å": [2.467, 2.671, 3.185], "least_and_most_Bader_charge": [1.41, 1.43]}, "O": {"least_and_most_Bader_charge": [-1.32, -1.18]}, "Ti": {"ions_by_number_of_neighbours": {"5": 19, "6": 11}, "shortest_mean_longest_bond_Å": [1.753, 1.961, 2.418], "least_and_most_Bader_charge": [2.29, 2.33]}, "Zr": {"ions_by_number_of_neighbours": {"6": 6}, "shortest_mean_longest_bond_Å": [1.955, 2.102, 2.383], "least_and_most_Bader_charge": [2.63, 2.63]}}, "within_2.9_Å_of_the_walls": {"Pb": {"ions_by_number_of_neighbours": {"11": 1, "12": 7}, "shortest_mean_longest_bond_Å": [2.434, 2.846, 3.218], "least_and_most_Bader_charge": [1.4, 1.43]}, "O": {"least_and_most_Bader_charge": [-1.32, -1.21]}, "Ti": {"ions_by_number_of_neighbours": {"5": 5, "6": 8}, "shortest_mean_longest_bond_Å": [1.794, 1.978, 2.382], "least_and_most_Bader_charge": [2.3, 2.33]}, "Zr": {"ions_by_number_of_neighbours": {"6": 3}, "shortest_mean_longest_bond_Å": [2.019, 2.096, 2.315], "least_and_most_Bader_charge": [2.64, 2.64]}}}}, "gap_on_the_k-mesh,_which_misses_Γ,_in_a_single_domain_and_with_the_walls_eV": {"r²SCAN+rVV10": [2.48, 2.59], "HSE06": [3.4, 3.5]}, "structure_in_r²SCAN+rVV10": {"about": "The atoms within 2.9 Å of the plane where the domains were joined, in Å.", "cell": [[8.37, 0.0, 0.0], [0.0, 7.847, 0.0], [-0.016, 0.0, 35.329]], "atoms": ["Ti 1.890 5.939 -1.999", "O 0.088 5.881 -1.980", "O 2.246 -0.065 -2.021", "Zr 1.963 1.999 -1.999", "O -0.052 1.887 -1.939", "O 2.232 4.010 -2.013", "Ti 6.088 5.963 -2.001", "O 4.288 5.855 -1.990", "O 6.326 -0.024 -2.029", "Ti 6.136 2.063 -1.971", "O 4.276 1.950 -1.918", "O 6.344 3.898 -2.062", "Pb -0.085 0.283 -0.021", "O 2.063 5.798 -0.040", "Pb 0.077 4.208 0.040", "O 2.028 1.859 0.067", "Pb 4.194 0.265 -0.010", "O 6.254 5.791 -0.107", "Pb 4.076 4.206 -0.068", "O 6.234 1.872 -0.009", "Ti 2.170 6.000 1.931", "O -0.037 5.830 1.852", "O 1.941 -0.006 1.996", "Ti 2.241 2.040 1.979", "O -0.184 1.942 1.955", "O 1.940 3.894 1.943", "Zr 6.313 5.924 1.958", "O 4.024 5.880 1.877", "O 6.061 0.090 2.005", "Ti 6.373 2.014 1.943", "O 4.032 1.944 1.952", "O 6.067 3.858 2.014"]}, "run_times": ["r²SCAN+rVV10 relaxation of the unit cell, with starts or steps proposed by the learned potential PET-MAD, and its Berry phases (5 atoms): 31 s on 8 vCPUs (AMD EPYC).", "r²SCAN+rVV10 relaxations and elastic bands of a clean wall in the DFT code, with starts or steps proposed by the learned potential PET-MAD (45 atoms): 1,004 s on 8 vCPUs (AMD EPYC).", "r²SCAN+rVV10 single points, with a search for lower electronic states (45 atoms): 272 s on 8 vCPUs (AMD EPYC).", "r²SCAN+rVV10 relaxations of the alloy's two single domains, in the DFT code, with starts or steps proposed by the learned potential PET-MAD (180 atoms): 791 s on 16 vCPUs (Intel Xeon).", "r²SCAN+rVV10 relaxations of the alloy with the wall at one place, in the DFT code, with starts or steps proposed by the learned potential PET-MAD, 5 runs (180 atoms): 514 to 1,601 s each on 16 vCPUs (AMD EPYC, Intel Xeon).", "r²SCAN+rVV10 elastic bands of one step of the wall, in the DFT code, with starts or steps proposed by the learned potential PET-MAD, 3 runs (180 atoms): 1,657 to 2,957 s each on 16 vCPUs (Intel Xeon).", "r²SCAN+rVV10 single points, with a search for lower electronic states (180 atoms): 4,078 s on 16 vCPUs (AMD EPYC 9755).", "r²SCAN single points, with a search for lower electronic states (180 atoms): 3,882 s on 16 vCPUs (Intel Xeon 6975P-C).", "PBEsol single points, with a search for lower electronic states (180 atoms): 1,363 s on 16 vCPUs (AMD EPYC 9755).", "LDA single points, with a search for lower electronic states (180 atoms): 1,236 s on 16 vCPUs (AMD EPYC 9755).", "HSE06 single points, with a search for lower electronic states (180 atoms): 474 s on one H100."]}